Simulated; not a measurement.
{"formula": "Hf2O(AsO4)2", "space_group": "C2/m", "property": "dielectric response", "method": {"name": "r²SCAN perturbation theory, at 0 K", "program": "dft", "known_error": "In our tests against measurements, in r²SCAN, electronic permittivities under 5, in transition metals' compounds, were typically 10% off (4 crystals), and static ones under 20 were 4% off (85, mostly measured at room temperature)."}, "notes": ["The indices and the reflectance, at normal incidence, hold well below the gap and above the vibrations, and the polarisability is by Clausius and Mossotti's relation. A single permittivity is a mean over directions, and the single index and the reflectance follow from the mean electronic permittivity. The principal indices are listed lowest first, and the birefringence is their spread.", "Tensors have x along a and y in the plane of a and b, and a Born tensor is that of the atom at its site's listed position, with a row for each direction of the field. An element's sites are numbered in the structure's order.", "The listed frequencies are harmonic, at Γ and transverse, with each degenerate set given once. Stability away from Γ wasn't calculated.", "The values leave out spin–orbit coupling.", "The remaining notes are on the crystal's structure and ground state.", "The gap in r²SCAN is typically 20 to 30% too narrow, by our tests."], "structure": {"cell": {"a": 13.953, "b": 6.828, "c": 10.357, "beta": 132.37}, "sites": [["Hf", "4i", 0.0448, 0, 0.3603], ["Hf", "4i", 0.1496, 0, 0.0937], ["As", "4i", 0.2513, 0, 0.8386], ["As", "4i", 0.3736, 0, 0.5437], ["O", "4i", 0.0421, 0, 0.1569], ["O", "4i", 0.1113, 0, 0.6242], ["O", "4i", 0.168, 0, 0.9058], ["O", "4i", 0.2446, 0, 0.5271], ["O", "4i", 0.3222, 0, 0.3429], ["O", "8j", 0.0363, 0.2998, 0.3498], ["O", "8j", 0.1588, 0.3012, 0.0952]], "relaxed_in": "r²SCAN", "starting_structure": "a guess, made by putting other elements into another crystal's structure, and relaxing or resizing it with learned potentials"}, "values": {"static_permittivity": 9.89, "electronic_permittivity": 3.34, "ionic_permittivity": 6.55, "refractive_index": 1.83, "principal_refractive_indices": [1.808, 1.819, 1.856], "birefringence": 0.049, "reflectance_below_the_gap": 0.086, "electronic_polarisability_Å3_per_formula_unit": 19.1, "static_permittivity_tensor": [[9.45, 0, -1.61], [0, 10.8, 0], [-1.61, 0, 9.47]], "electronic_permittivity_tensor": [[3.31, 0, 0], [0, 3.45, 0], [0, 0, 3.27]], "born_charges_e": [{"site": "Hf1", "mean": 5.35, "tensor": [[5.37, 0, -0.13], [0, 5.7, 0], [-0.57, 0, 4.97]]}, {"site": "Hf2", "mean": 5.3, "tensor": [[4.7, 0, -0.49], [0, 5.56, 0], [0.02, 0, 5.63]]}, {"site": "As1", "mean": 4.05, "tensor": [[4.14, 0, 0.14], [0, 4.44, 0], [0.15, 0, 3.57]]}, {"site": "As2", "mean": 4.05, "tensor": [[3.75, 0, 0.15], [0, 4.68, 0], [0.12, 0, 3.71]]}, {"site": "O1", "mean": -2.56, "tensor": [[-3.46, 0, 0.57], [0, -1.06, 0], [0.76, 0, -3.15]]}, {"site": "O2", "mean": -2.03, "tensor": [[-2.3, 0, 0.51], [0, -1.1, 0], [0.03, 0, -2.68]]}, {"site": "O3", "mean": -2.18, "tensor": [[-3.02, 0, 0.55], [0, -1.17, 0], [0.76, 0, -2.34]]}, {"site": "O4", "mean": -1.89, "tensor": [[-3.05, 0, -0.78], [0, -1.19, 0], [-0.52, 0, -1.44]]}, {"site": "O5", "mean": -1.95, "tensor": [[-1.23, 0, 0.16], [0, -1.23, 0], [-0.16, 0, -3.4]]}, {"site": "O6", "mean": -2.07, "tensor": [[-1.18, -0.34, -0.19], [-0.3, -3.76, -0.44], [-0.16, -0.75, -1.27]]}, {"site": "O7", "mean": -1.99, "tensor": [[-1.27, -0.97, -0.15], [-0.6, -3.55, -0.34], [-0.13, -0.46, -1.16]]}], "infrared_active_frequencies_cm-1": [48, 93, 98, 137, 151, 171, 200, 212, 218, 219, 227, 243, 247, 263, 264, 281, 319, 330, 336, 367, 369, 393, 403, 431, 471, 488, 503, 609, 782, 836, 844, 896, 898, 913, 945, 984], "permittivity_that_each_adds": [0.0, 0.02, 0.11, 0.18, 1.06, 0.05, 0.12, 0.15, 0.06, 0.46, 0.23, 0.14, 0.02, 0.03, 0.01, 1.18, 0.15, 0.05, 0.75, 0.01, 0.13, 0.01, 0.11, 0.14, 0.01, 0.1, 0.32, 0.25, 0.09, 0.2, 0.09, 0.05, 0.18, 0.05, 0.02, 0.02], "other_optical_frequencies_cm-1": [44, 70, 81, 92, 106, 118, 128, 132, 139, 158, 191, 194, 205, 224, 239, 251, 266, 287, 311, 321, 336, 366, 386, 393, 398, 423, 451, 479, 501, 510, 692, 813, 830, 835, 863, 896, 909, 954, 988], "highest_polar_longitudinal_frequency_cm-1": 1023}, "ground_state": {"method": "r²SCAN", "program": "dft", "energy_above_hull_meV_per_atom": 0, "magnetic_order": "none"}, "notes_on_the_results": {"notes": ["Of the 6.55 that the ions add to the mean permittivity, 1.18 comes from the vibration at 281 cm⁻¹ (kinetic energy 85% O), 1.06 from that at 151 cm⁻¹ (50% Hf, 31% O and 19% As) and 0.75 from that at 336 cm⁻¹ (85% O and 12% As). The lowest vibration that adds 0.1 or more is at 98 cm⁻¹ (50% O, 27% As and 23% Hf), and adds 0.11. The polar vibrations' mean frequency, weighted by what each adds and taken over inverse squares, is 230 cm⁻¹.", "The lowest optical vibration's kinetic energy is 46% Hf and 44% O, and the highest one's 94% O.", "The structure's symmetry forbids piezoelectricity."]}, "run_times": {"this_property": ["r²SCAN DFPT Γ-point phonons, permittivity and Born charges with their ground state (26 atoms, 36 k-points, further k-points of its own for the field's response): 4.1 min on 16 vCPUs (Intel Xeon)."]}}